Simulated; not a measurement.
{"formula": "Mg2PdO4", "space_group": "Cmmm", "property": "relaxed structure and formation energy", "method": {"name": "r²SCAN", "program": "dft", "known_error": "On oxides and halides in our tests, it missed measured formation enthalpies by 0.07 eV per atom and volumes by 1% on average. Its competing phases and elements may have used any of our builds. Put on one zero, their energies agreed within 0.13 meV per atom in nine of ten, but about one magnetic run in fifty ended in another state."}, "notes": ["A learned potential took the relaxation's first steps, and DFT finished it. No distortion of lower symmetry was looked for, except any that an order of spins or orbitals brings, so the crystal may be unstable against one.", "The hull is built from a list of measured and predicted phases of these elements, in the same method. Most of those were relaxed by a learned potential and then loosely by DFT, which in a few left the potential's cell as it was.", "In our tests the cohesive energies of 22 transition metals missed by 0.4 eV per atom on average, and a compound carries its elements' errors in proportion.", "A label such as O1 counts that element's sites, in the structure's order.", "The formation energy is relative to hcp Mg, fcc Pd (ferromagnetic in r²SCAN, unlike the real metal; the moments lower that metal by about 10 meV per Pd atom) and O₂ molecules.", "In our tests on compounds of Rh, Ir, Pd, Pt or Au with oxygen or a halogen, the gap in r²SCAN was typically 30 to 50% narrower than HSE06's, which may itself be too wide."], "values": {"formation_energy_eV_per_atom": -1.952, "energy_above_hull_meV_per_atom": 0, "cohesive_energy_eV_per_atom": 4.65, "band_gap_eV": 1.99, "gap_is_direct": true, "least_direct_gap_eV": 1.99, "density_g_per_cm3": 4.8, "volume_Å3_per_atom": 10.83, "magnetic_order": "none", "dimensions_of_bonding": 3, "is_polar": false, "nearest_neighbours_Å": {"Pd–O": 2.0, "Mg–O": 2.12}, "neighbours": {"Mg": "6 O (4 at 2.12 and 2 at 2.13 Å) [MgO₆ octahedron, angles 84 to 96°]", "Pd": "6 O (4 at 2.00 and 2 at 2.01 Å) [PdO₆ octahedron, angles 83 to 97°]", "O1": "2 Pd at 2.00 Å and 2 Mg at 2.13 Å", "O2": "1 Pd at 2.01 Å and 4 Mg at 2.12 Å"}, "shortest_distances_of_other_pairs_Å": {"Mg–Mg": 2.98, "Mg–Pd": 2.99, "Pd–Pd": 3.0}, "lowest_mixture_of_other_formulas": [{"formula": "Mg6PdO8", "space_group": "Fm-3m", "share_of_atoms": 0.63, "formation_energy_eV_per_atom": -2.51, "structure_is_by_analogy": true}, {"formula": "MgPd3O6", "space_group": "Cmmm", "share_of_atoms": 0.336, "formation_energy_eV_per_atom": -1.053, "structure_is_by_analogy": true}, {"formula": "O2", "space_group": "C2/m", "share_of_atoms": 0.034, "formation_energy_eV_per_atom": -0.028, "structure_is_from": "the Materials Project"}], "energy_above_that_mixture_meV_per_atom": -15}, "structure": {"cell": {"a": 5.951, "b": 8.487, "c": 3.001}, "sites": [["Mg", "4e", 0.25, 0.25, 0], ["Pd", "2c", 0.5, 0, 0.5], ["O", "4g", 0.2777, 0, 0], ["O", "4j", 0, 0.2635, 0.5]], "relaxed_in": "r²SCAN", "before_relaxation": {"source": "a guess, made by putting other elements into another crystal's structure, and relaxing or resizing it with learned potentials", "space_group": "Cmmm", "cell": {"a": 5.957, "b": 8.491, "c": 2.994}, "sites": [["Mg", "4e", 0.25, 0.25, 0], ["Pd", "2c", 0.5, 0, 0.5], ["O", "4g", 0.2777, 0, 0], ["O", "4j", 0, 0.2643, 0.5]]}}, "notes_on_the_results": {"notes": ["Through its 6 O, Mg shares edges with 4 Mg and 4 Pd, and corners with 6 Mg (Mg–O–Mg 171 to 174°). Through its 6 O, Pd shares edges with 8 Mg and 2 Pd.", "Another structure of this formula, one built by analogy with a form of Mg₂PtO₄, in space group Imma, lies 17 meV per atom above the crystal.", "The relaxed crystal is itself among the listed phases, one built by analogy with a form of Ni₂PdO₄.", "No moments survive from a start with parallel spins.", "The band gap is direct, at the zone-boundary point k = (0, 1, 0). Here k is in the reciprocal axes of the conventional cell."]}, "run_times": {"relaxation_and_ground_state": ["The learned potential PET-MAD, first guess at the structure, which DFT may not use (7 atoms): 14 s on 4 vCPUs (AMD EPYC).", "r²SCAN single point, 2 runs (7 atoms): 6 s (120 k-points, spin-polarised) and 9 s (540 k-points) on 4 vCPUs (AMD EPYC).", "r²SCAN relaxation (7 atoms, 120 k-points, 5 steps): 7 s on 4 vCPUs (AMD EPYC).", "r²SCAN single point with band energies, 2 runs (7 atoms, 120 k-points): 6 s (bands at 14 k-points) and 9 s (bands at 142 k-points) on 4 vCPUs (AMD EPYC).", "Together these used 3.4 vCPU-minutes."]}}